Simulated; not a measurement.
{"step": "Rh(cod)(Cp)* → Rh(cyclo[CCHCHCHCH])(cod)* + H*", "covered_by": "CO*, 13 in the cell, or 7.3 a nm²", "abbreviations": {"cod": "1,5-cyclooctadiene, C8H12", "Cp": "cyclopentadienyl, C5H5"}, "face": "Rh(211)", "about": "Part of a network of reactions for the thermal atomic layer deposition of Rh on itself. The slab was cut from the crystal at rev-vdW-DF2's lattice (a = 3.811 Å), and is 8.4 Å thick, with its lowest 50% of atoms held. It has (111) terraces three atoms wide, between (100) steps. In rev-vdW-DF2's tests of this slab with Cl, CO and an adatom, a finer k-mesh than the energies' moved an energy of adsorption by up to 0.02 eV (1.3%), a wider cell (where the site was the same) by 0.006 eV (0.4%), and more held layers by 0.03 eV (1.7%), where the percentages are of those energies' mean size. The clean slab has no moment in rev-vdW-DF2, but r²SCAN+rVV10 has a magnetic state that is 2 meV an atom lower, which isn't used.", "method": "Plane-wave PAW DFT in our DFT code. rev-vdW-DF2 made the structures and vibrations, from starts that learned potentials proposed, and r²SCAN+rVV10, optB88-vdW and RPBE are single points on those structures. optB88-vdW is close kin to rev-vdW-DF2, so their agreement shows little. RPBE has no dispersion, so it binds large fragments too weakly, to the slab and to each other. A star marks what is adsorbed. Energies are electronic, with no zero-point energy unless they say so. PET-MAD ran with D3 dispersion. The slab is Rh120, with its lowest 60 atoms held, in a cell of 1.78 nm² by 27.5 Å, with a dipole correction. Its k-mesh is 2×2 shifted for structures and 2×2 shifted for energies, which are extrapolated from a Gaussian smearing of 0.2 eV. Each energy had a search for lower electronic states. rev-vdW-DF2's also tested for a magnet, and the other methods have spin only where it found one. In a bond or a structure the slab's atoms are marked (s) and the layer's (l), and z is from the slab's highest atom under the layer alone. Atoms count as bonded within 1.22 times the sum of their covalent radii plus 0.1 Å, and hollows of different stacking aren't told apart. Wavenumbers are with the slab held still, so by the reduced mass the stretch of a bond to one of its atoms is too low, by up to about half where that atom is much the lighter. The layer is held still too, so the stretch of a heavy atom's bond to one of its light atoms can be several times too low. The layer's copies are spectators, and whatever the equation names is added to them. Every structure has that same count, which stay whole on the slab but are arranged anew, and its energy is taken against the layer alone, as its own search arranged it, which needn't be the lowest way. What is added can squeeze the spectators into the rest of a small cell, which can cost more than on a wide face at this coverage. Only a metal atom that is added, bare or in a complex, may bond to spectators, and not if one of its ligands is their like. Any other bond to one counts as another species, and so as another step. Whether such a layer would form, or last at a process's temperature, isn't tested here. Each reactant and product is at its lowest found, in a cell of its own with the whole layer. But Rh(cod)(Cp)* was sought by landing the free molecule, so a lower form may lie behind a barrier. A path may pass through such a form, and the values still count from the given one.", "the_layer_alone_in_rev-vdW-DF2": {"copies_by_their_bonds": {"C to 2 Rh": 9, "C to 3 Rh": 4}}, "search": "The learned potential PET-MAD began 18 scans and 40 guesses with the bonds half made, tried tops in 64 further arrangements of the spectators, and refined the lowest. Another search began from a low pose of Rh(cod)(Cp)* that DFT had relaxed. DFT tried only the lowest few paths, and a lower one may exist. Moves between sites, of the spectators too, are taken to be faster than the step.", "known_errors": ["Against 15 barriers of small molecules on Ru, Rh, Ir and NiAl, derived from measurements (three are those of functionals that match molecular beams, one of them RPBE), the mean absolute error was 0.41 eV (46% of the mean size) in rev-vdW-DF2, 0.50 (55%) in r²SCAN+rVV10, 0.35 (39%) in optB88-vdW and 0.16 (18%) in RPBE. On average rev-vdW-DF2 put the 7 from the gas 0.56 eV (77%) too low, the 5 splittings on the surface 0.29 eV (31%) too low and the 3 recombinations 0.28 eV (22%) too high. In rev-vdW-DF2, 29 differences between them of over 0.2 eV (0.87 on average) were 58% off, and 86% had the right sign. So rev-vdW-DF2 missed our pass mark (0.2 eV and 25%, with differences under 50% off and 85% right in sign). RPBE met it. Trends between faces are barely tested. No measured case had a halogen, a precursor or a large ligand, or was on Mo or a silicide.", "In all 26 whole reactions that were checked against tabulated enthalpies (of metal halides, carbonyls and RuO₄), all four methods put the way from the gaseous precursor to the film too far uphill, by a mean 1.6 to 1.9 eV a molecule (47% to 57% of the mean size). Their spread doesn't show this error, and how it's shared among the steps is unknown.", "That check is of clean faces. Among spectators only two values were checked, water's binding among O on Ru and CO's barrier to burning among O on Rh (with 0.44 of a layer, against the measured 0.5), and the mean absolute error was 0.18 eV (20% of the mean size) in rev-vdW-DF2, 0.33 (37%) in r²SCAN+rVV10, 0.18 (21%) in optB88-vdW and 0.27 (30%) in RPBE. These are too few for a pass.", "A lower arrangement may exist. A fragment that is no step's reactant has seldom had such a start.", "Of 161 random states and tops on covered faces, a search twice as long from another seed found one lower by over 0.1 eV for 29 (18%), by 1.12 eV at most, and only a higher one for 25. It found one for 1 of the 2 that had none.", "In 14 random cases with no spin in the narrower cells, VASP's r²SCAN+rVV10 gave the saddles' heights over their two ends within 0.008 eV of this program's on average (1.0% of their mean size), and 0.04 eV at worst."], "outcome": "The top is a saddle that was converged on DFT's forces, with a negative curvature along its mode. DFT relaxations from its two sides gave the structures before and after it. Those could stop at 0.05 eV/Å, so either may be a shelf and no true minimum.", "top_above_the_reactants_eV": {"covered": {"rev-vdW-DF2": 0.76, "r²SCAN+rVV10": 0.74, "optB88-vdW": 0.9, "RPBE": 0.77, "range": "0.16 eV, 20% of their mean size (0.16 eV without RPBE)"}, "clean": {"rev-vdW-DF2": 0.47, "r²SCAN+rVV10": 0.38, "optB88-vdW": 0.62, "RPBE": 0.48}}, "top_above_the_free_molecule_eV": {"covered": {"rev-vdW-DF2": -1.32, "r²SCAN+rVV10": -1.95, "optB88-vdW": -1.15, "RPBE": 2.88, "range": "4.83 eV, 265% of their mean size (0.80 eV without RPBE)", "signs": "differ, but only by RPBE's"}, "clean": {"rev-vdW-DF2": -2.7, "r²SCAN+rVV10": -3.38, "optB88-vdW": -2.45, "RPBE": 0.66}}, "rise_of_the_top_from_the_clean_face_eV": {"rev-vdW-DF2": 1.38, "r²SCAN+rVV10": 1.43, "optB88-vdW": 1.3, "RPBE": 2.22, "range": "0.92 eV, 58% of their mean size (0.13 eV without RPBE)", "signs": "agree"}, "entrance": "PET-MAD pressed the molecule through the layer onto the slab and lifted it off in several ways, and DFT relaxed only the highest point of the lowest one or two, with the height of its centre held and springs that keep its bonds from stretching far, which can raise it. A point whose layer then moved by over 0.8 Å is passed over, so the easiest way in may be lower. It lay 2.1 Å from the slab, and at -0.38 eV against the free molecule in rev-vdW-DF2. So no clear barrier over the gas was seen, but the potential may hide one further in. The layer moved by up to 0.6 Å in that relaxation, so a point further in may lie higher.", "rates": {"about": "By transition-state theory, at kT/h over the highest in free energy of the top and the two sides, with no tunnelling, diffusion or count of equivalent paths. Where two fragments meet, a constant is per site, and is to be multiplied by both coverages. The adsorbate's atoms vibrate harmonically on a rigid slab, with imaginary modes and those under 50 cm⁻¹ raised to that, which understates the entropy of what is loosely bound. They leave out the layer's own vibrations and the entropy of its arrangements. The products apart have no energy here, so no rise to them is counted.", "°C": [200, 300, 400], "forward": {"rev-vdW-DF2_zero_point_change_to_the_top_eV": -0.23, "rev-vdW-DF2_prefactor_over_the_top_at_300_°C_per_s": "9.2e+12", "log10_rate_constant_per_s": {"rev-vdW-DF2": [7.2, 8.3, 9.0], "r²SCAN+rVV10": [7.4, 8.4, 9.2], "optB88-vdW": [5.6, 7.0, 8.0], "RPBE": [7.1, 8.2, 9.0], "range": [1.8, 1.4, 1.2], "range_without_RPBE": [1.8, 1.4, 1.2]}}, "from_the_gas": {"about": "Of an ideal gas that is trapped at every collision, and then either leaves or takes this step, on 15 sites a nm². It assumes a free way to where the path begins, which may be a ready hole in the layer, so the real chance may be orders of magnitude lower.", "collisions_per_site_and_s_at_10_Pa": [4900.0, 4400.0, 4100.0], "log10_chance_per_collision_if_the_way_in_is_free": {"rev-vdW-DF2": [0.0, 0.0, 0.0], "r²SCAN+rVV10": [0.0, 0.0, 0.0], "optB88-vdW": [0.0, 0.0, 0.0], "RPBE": [-35.1, -29.9, -26.3], "range": [35.1, 29.9, 26.3], "range_without_RPBE": [0.0, 0.0, 0.0]}}}, "in_rev-vdW-DF2": {"apart": {"Rh(cod)(Cp)*": "Rh to 3 Rh; C to 1 Rh (×4)"}, "along_the_path": {"before": {"eV_against_the_top_on_the_structures_mesh": -0.77, "parting_C24–H25_Å": 1.09, "bonded": "Rh to 3 Rh; C to 1 Rh (×4)"}, "top": {"eV_against_the_top_on_the_structures_mesh": 0.0, "parting_C24–H25_Å": 1.59, "bonded": "Rh to 3 Rh; C to 1 Rh (×3); C to 2 Rh; H to 3 Rh"}, "after": {"eV_against_the_top_on_the_structures_mesh": -0.11, "parting_C24–H25_Å": 2.08, "bonded": "Rh to 3 Rh; C to 1 Rh (×3); C to 2 Rh; H to 3 Rh"}}, "at_the_top": {"bonds_to_the_slab_Å": {"Rh1–Rh(s)": [2.55, 2.82, 2.89], "C22–Rh(s)": [2.16], "C24–Rh(s)": [2.1, 2.14], "H25–Rh(s)": [1.83, 1.97, 2.0], "C26–Rh(s)": [2.16], "C30–Rh(s)": [2.31]}, "own_bonds_Å": {"Rh1–C2": 2.23, "Rh1–C4": 2.23, "C2–C4": 1.4, "C4–C6": 1.51, "C6–C9": 1.54, "Rh1–C12": 2.17, "C9–C12": 1.52, "Rh1–C14": 2.17, "C12–C14": 1.41, "C14–C16": 1.5, "C2–C19": 1.51, "C16–C19": 1.53, "C22–C24": 1.48, "C24–C26": 1.45, "Rh1–C28": 2.19, "C26–C28": 1.47, "C22–C30": 1.43, "C28–C30": 1.46}, "bader_charge_e": 0.46, "bader_charges_e": {"Rh1": 0.37, "C2": -0.08, "C4": -0.07, "C6": 0.05, "C9": 0.05, "C12": -0.06, "C14": -0.08, "C16": 0.04, "C19": 0.05, "C22": -0.11, "C24": -0.21, "C26": -0.09, "C28": -0.06, "C30": -0.07}, "work_function_eV": {"the_layer_alone": 6.81, "with_it": 5.55}, "wavenumbers_cm-1": "861i 60 67 82 93 97 126 147 190 197 231 232 243 254 286 302 321 356 371 395 401 447 467 485 540 577 587 658 680 746 761 769 777 787 804 807 822 846 856 862 874 904 943 952 960 972 980 985 1001 1004 1039 1051 1075 1077 1134 1136 1149 1166 1188 1216 1222 1237 1251 1272 1280 1295 1315 1318 1332 1337 1353 1367 1432 1440 1446 1463 1483 2713 2749 2914 2918 2954 2965 2970 2999 3027 3036 3059 3063 3083 3095 3117 3125", "to_the_nearest_spectators_Å": ["H27–O(l) 2.11", "H23–O(l) 2.36", "H13–O(l) 2.42"], "structure_Å": "Rh1 0.00 0.00 1.78; C2 -1.38 -1.33 2.93; H3 -1.38 -2.26 2.36; C4 -0.26 -1.05 3.72; H5 0.53 -1.80 3.75; C6 -0.26 -0.07 4.87; H7 0.77 0.04 5.24; H8 -0.83 -0.50 5.71; C9 -0.82 1.32 4.49; H10 -0.29 2.10 5.06; H11 -1.88 1.41 4.78; C12 -0.69 1.64 3.01; H13 -0.05 2.49 2.77; C14 -1.69 1.33 2.06; H15 -1.78 2.05 1.21; C16 -2.95 0.56 2.34; H17 -3.71 1.24 2.77; H18 -3.36 0.25 1.35; C19 -2.72 -0.69 3.19; H20 -3.51 -1.42 2.99; H21 -2.81 -0.44 4.26; C22 3.48 -0.50 0.98; H23 4.44 -1.00 0.86; C24 3.24 0.90 0.54; H25 4.54 1.65 0.03; C26 2.42 1.53 1.55; H27 2.42 2.59 1.79; C28 2.00 0.51 2.52; H29 1.86 0.76 3.57; C30 2.65 -0.74 2.13; H31 2.79 -1.58 2.80; Rh(s) -0.61 -0.75 -0.87; Rh(s) 1.79 -1.56 0.14; Rh(s) 1.24 1.06 -0.19; Rh(s) 3.53 1.41 -1.47; Rh(s) 5.38 3.21 -0.82; Rh(s) 5.97 0.56 -0.85; O(l) 3.75 4.19 1.44; O(l) 4.81 -3.25 1.45; O(l) 0.82 4.74 2.58"}}, "notes": ["In RPBE the reactant lies above the free molecule at this structure, so barriers and rates from that state mean little there."], "doubts": ["Some of these results are doubtful; see the notes after them."], "notes_on_the_results": {"doubts": ["Rh(cod)(Cp)* has a ring that lies on the surface, and holds its Rh by only one carbon, so it's well on the way to splitting.", "Rh(cod)(Cp)* on the clean face has a ring that lies on the slab, and holds its Rh by only one carbon, so it's well on the way to splitting."]}, "run_times": ["a search for a fragment's layers with the learned potential PET-MAD (192 atoms): 8,826 s on 16 vCPUs (AMD EPYC).", "anneals by molecular dynamics, and relaxations with a learned potential, and not DFT (146 atoms): 90 s on one shared H100.", "relaxations with a learned potential, and not DFT (146 atoms): 2 s on one shared H100.", "rev-vdW-DF2 relaxation of a slab in our DFT code, 4 runs (146 atoms): 480 to 1,630 s each on 16 vCPUs (AMD EPYC, Intel Xeon).", "rev-vdW-DF2 single point on a slab in our DFT code, with a search for lower electronic states, 4 runs (146 to 177 atoms): 110 to 773 s each on 16 vCPUs (AMD EPYC, Intel Xeon).", "a search for a fragment's poses with the learned potential PET-MAD (151 atoms): 1,930 s on 16 vCPUs (Intel Xeon).", "a search for a step's saddles with the learned potential PET-MAD, 3 runs (151 to 177 atoms): 1,271 to 2,434 s each on 16 vCPUs (AMD EPYC, Intel Xeon).", "a search for a fragment's poses among spectators with the learned potential PET-MAD (177 atoms): 2,017 s on 16 vCPUs (AMD EPYC).", "rev-vdW-DF2 search for a saddle and its ends in our DFT code, with the learned potential PET-MAD choosing the steps, 2 runs (177 atoms): 2,230 to 5,146 s each on 16 vCPUs (AMD EPYC, Intel Xeon).", "r²SCAN+rVV10 single point on a slab in our DFT code, with a search for lower electronic states, 2 runs (146 to 177 atoms): 307 to 321 s each on 16 vCPUs (AMD EPYC).", "optB88-vdW single point on a slab in our DFT code, with a search for lower electronic states, 2 runs (146 to 177 atoms): 117 to 131 s each on 16 vCPUs (AMD EPYC).", "RPBE single point on a slab in our DFT code, with a search for lower electronic states, 2 runs (146 to 177 atoms): 120 to 243 s each on 16 vCPUs (AMD EPYC, Intel Xeon).", "rev-vdW-DF2 force constants of an adsorbate by finite differences in our DFT code, 6 runs (177 atoms): 1,469 to 2,912 s each on 16 vCPUs (AMD EPYC, Intel Xeon)."]}